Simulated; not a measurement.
{"formula": "Y2Ti2SiO9", "space_group": "C2/m", "property": "electric field gradients and quadrupole couplings", "method": {"name": "r²SCAN", "program": "dft", "known_error": "In our tests on 74 crystals, 83 quadrupole couplings of various elements lay typically 10% from the measured ones, and within 25% four times in five, though small ones can be far off."}, "notes": ["The gradients are for atoms at rest. Vzz is the tensor's principal value of largest size. A coupling is the size of eQVzz/h, for the isotope's tabulated quadrupole moment Q (Stone, IAEA, INDC(NDS)-0833, 2021). A site's number counts its element's sites in the structure's order.", "The remaining notes are on the crystal's structure and ground state.", "In a wide-gap oxide of Ti, V, Nb, Ta, Mo or W, the gap in r²SCAN is typically 0 to 15% below the measured edge of absorption, by our tests."], "caution": "Some of these results are doubtful; see the notes after them.", "values": {"sites": {"Y1": {"Vzz_1e21_V_per_m2": -18.2, "asymmetry": 0.13}, "Y2": {"Vzz_1e21_V_per_m2": -2.79, "asymmetry": 0.46}, "Ti1": {"Vzz_1e21_V_per_m2": 2.21, "asymmetry": 0.61, "Vzz_axis": "at 83° to its shortest bond (to O)", "isotope": "49Ti", "quadrupole_coupling_size_MHz": 13.2, "highest_NQR_line_MHz": 2.71}, "Ti2": {"Vzz_1e21_V_per_m2": 5.23, "asymmetry": 0.02, "Vzz_axis": "at 26° to its shortest bond (to O)", "isotope": "49Ti", "quadrupole_coupling_size_MHz": 31.3, "highest_NQR_line_MHz": 6.7}, "Si": {"Vzz_1e21_V_per_m2": -1.95, "asymmetry": 0.33}, "O1": {"Vzz_1e21_V_per_m2": -2.84, "asymmetry": 0.23, "isotope": "17O", "quadrupole_coupling_size_MHz": 1.75, "highest_NQR_line_MHz": 0.521}, "O2": {"Vzz_1e21_V_per_m2": -0.88, "asymmetry": 0.79, "isotope": "17O", "quadrupole_coupling_size_MHz": 0.543, "highest_NQR_line_MHz": 0.148}, "O3": {"Vzz_1e21_V_per_m2": 3.93, "asymmetry": 0.17, "isotope": "17O", "quadrupole_coupling_size_MHz": 2.43, "highest_NQR_line_MHz": 0.726}, "O4": {"Vzz_1e21_V_per_m2": 4.99, "asymmetry": 0.28, "isotope": "17O", "quadrupole_coupling_size_MHz": 3.09, "highest_NQR_line_MHz": 0.912}, "O5": {"Vzz_1e21_V_per_m2": -2.36, "asymmetry": 0.9, "isotope": "17O", "quadrupole_coupling_size_MHz": 1.46, "highest_NQR_line_MHz": 0.392}, "O6": {"Vzz_1e21_V_per_m2": 4.29, "asymmetry": 0.87, "isotope": "17O", "quadrupole_coupling_size_MHz": 2.65, "highest_NQR_line_MHz": 0.717}, "O7": {"Vzz_1e21_V_per_m2": -1.62, "asymmetry": 0.27, "isotope": "17O", "quadrupole_coupling_size_MHz": 1.0, "highest_NQR_line_MHz": 0.297}}}, "structure": {"cell": {"a": 16.474, "b": 5.674, "c": 7.399, "beta": 111.08}, "sites": [["Y", "4i", 0.1045, 0, 0.6714], ["Y", "4i", 0.2139, 0, 0.3085], ["Ti", "4g", 0, 0.2412, 0], ["Ti", "4i", 0.4165, 0, 0.5454], ["Si", "4i", 0.3313, 0, 0.0046], ["O", "4h", 0, 0.2698, 0.5], ["O", "4i", 0.0112, 0, 0.1815], ["O", "4i", 0.2316, 0, 0.8721], ["O", "4i", 0.3454, 0, 0.2329], ["O", "4i", 0.4794, 0, 0.8119], ["O", "8j", 0.1256, 0.2591, 0.0485], ["O", "8j", 0.1636, 0.2525, 0.4842]], "relaxed_in": "r²SCAN", "starting_structure": "a guess, made by putting other elements into another crystal's structure, and relaxing or resizing it with learned potentials"}, "ground_state": {"method": "r²SCAN", "program": "dft", "energy_above_hull_meV_per_atom": 45, "magnetic_order": "none"}, "notes_on_the_results": {"notes": ["Where the asymmetry is near 1, Vzz's sign and axis say little."]}, "run_times": {"this_property": ["r²SCAN single point with electric field gradients (28 atoms, 120 k-points): 9 s on 16 vCPUs (AMD EPYC)."]}}